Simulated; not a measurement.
{"formula": "BaGa2O3S", "space_group": "Imm2", "property": "orbital make-up of the electronic states", "method": {"name": "r²SCAN, with Löwdin's projections of the states", "program": "our DFT code", "known_error": "In our tests on 61 crystals, our DFT code and VASP agreed within 0.05 eV on a centre and 1 point on a share nine times in ten, but another choice of orbitals often changes a share by 10 to 60% of itself, and typically moves a centre by 0.1 eV, or by 0.3 for an early metal's d and 0.7 for a metal's p."}, "notes": ["Our DFT code projects the states on free atoms' orbitals, made orthogonal by Löwdin's method, and our own script averages over energy, so counts and shares are approximate.", "A shell's centre is the mean energy of the middle 80% of its filled states, over all its element's atoms, and its marks are the means around their 10% and 90% points. Its count includes its share of the bonds, so a formally empty shell has one too.", "Energies are from the valence-band top, and states are counted down to −12 eV, or −17 for Ba 5p and Ga 4s. A shell may have gaps between its marks, so its centre is a mean and needn't be a level. Weight in a distant band can pull a mark far out, and the centre too.", "The shares of the highest filled and the lowest empty state are means over any states that are degenerate with them. Those within 0.3 eV can differ, since a flatter band nearby can outweigh that state.", "The empty d shell of Ba is projected on for the shares, and not for the counts.", "The d shell of Ba is wide enough to take in part of the neighbours' states, so its weight in the filled states can be too high.", "These states are calculated without spin–orbit coupling, which would split Ba 5p.", "The remaining notes are on the crystal's structure and ground state.", "The gap in r²SCAN is typically 20 to 30% too narrow, by our tests."], "caution": "Some of these results are doubtful; see the notes after them.", "values": {"filled_shells": {"Ba 5p": {"electrons_per_atom": 5.9, "centre_eV": -10.74, "lower_mark_eV": -11.4, "upper_mark_eV": -10.1}, "Ga 4s": {"electrons_per_atom": 0.6, "centre_eV": -5.64, "lower_mark_eV": -10.2, "upper_mark_eV": -3.4}, "Ga 4p": {"electrons_per_atom": 1.0, "centre_eV": -3.73, "lower_mark_eV": -10.6, "upper_mark_eV": -1.5}, "O 2p": {"electrons_per_atom": 5.1, "centre_eV": -2.06, "lower_mark_eV": -4.9, "upper_mark_eV": -0.7}, "S 3p": {"electrons_per_atom": 4.9, "centre_eV": -1.22, "lower_mark_eV": -4.0, "upper_mark_eV": -0.1}}, "shares_within_0.3_eV_of_the_valence_band_top_percent": {"S 3p": 67, "O 2p": 24, "Ba 5d": 3, "Ga 4p": 2, "the rest": 4}, "shares_within_0.3_eV_of_the_conduction_band_bottom_percent": {"Ga 4s": 23, "O 2p": 9, "S 3p": 5, "Ba 5d": 3, "Ga 4p": 2, "the rest": 58}, "shares_of_the_highest_filled_state_percent": {"S 3p": 65, "O 2p": 27, "Ba 5d": 2, "Ga 4p": 1, "the rest": 4}, "shares_of_the_lowest_empty_state_percent": {"Ga 4s": 22, "O 2p": 8, "S 3p": 4, "Ba 5d": 2, "Ga 4p": 1, "the rest": 63}}, "structure": {"cell": {"a": 8.957, "b": 9.911, "c": 5.509}, "sites": [["Ba", "2a", 0, 0, 0], ["Ba", "2b", 0, 0.5, 0.3278], ["Ga", "8e", 0.1951, 0.1879, 0.4879], ["O", "4d", 0, 0.2017, 0.3883], ["O", "8e", 0.2176, 0.1717, 0.8188], ["S", "4c", 0.304, 0, 0.3303]], "relaxed_in": "r²SCAN", "starting_structure": "a calculated one, made by putting other elements into a structure from the Materials Project or the Crystallography Open Database and relaxing it with the learned potential PET-OMat"}, "ground_state": {"method": "r²SCAN", "program": "our DFT code", "energy_above_hull_meV_per_atom": 14, "magnetic_order": "none"}, "notes_on_the_results": {"notes": ["What a shell has below the lowest energy that is counted, as in the 2s bands of N, O and F, is left out, so its count can be short. That limit may run through a band here, so the marks and centres of Ga 4p may depend on it.", "The highest energy at which Ba 5p holds most of the states is −10.13 eV, and the next band begins 3.65 eV above that.", "The rest of the states lies in shells that aren't named, such as most elements' outer s, or in no orbital, as between the atoms. At the conduction-band bottom it is so large that the named shells are a poor description. Most metals' empty p shells aren't projected on, so their neighbours' counts and shares take in part of that weight."]}, "run_times": {"this_property": ["Our DFT code, r²SCAN single point with density of states, 2 runs (14 atoms, 5×5×5 k-mesh, 12×12×12 k-mesh for the density of states): 58 to 66 s each on 16 vCPUs (AMD EPYC).", "Of these, the runs added for the analysis of the shells (methods run: r²SCAN) used 18 vCPU-minutes.", "Of these, the runs added for the analysis of the band edges (methods run: r²SCAN) used 15 vCPU-minutes.", "A calculation may also rest on runs that weren't added for it."]}}